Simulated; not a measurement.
{"formula": "Sc2Mg2AgAu2Zn", "space_group": "P-4m2", "property": "surface energy and work function", "of": {"face": "(0 0 1)", "termination": "half a plane of AgAu, with ScMg at 1.67 Å beneath it as cut"}, "method": {"name": "r²SCAN on a slab", "program": "dft", "known_error": "In our r²SCAN tests, work functions were 0.2 eV too low on average and up to 0.7 (37 faces of 16 crystals), and five elements' mean surface energies within 21% of measurement; compounds' are untested."}, "notes": ["The surface stress is rough: in our test on one face of a metal, it went from 0.8 to 1.9 N/m with the mesh and the thickness.", "The cut leaves half of one plane on each side, and a face that ends in a whole plane can have very different values.", "The cut breaks 13.6 Ag–Au (3.31 to 3.32 Å), 9.1 Mg–Ag (2.87 Å), 9.1 Mg–Au (2.87 Å), 9.1 Sc–Ag (2.89 Å), 9.1 Sc–Au (2.89 Å), 9.1 Sc–Mg (3.34 Å) and 4.5 Au–Zn (3.31 Å) bonds per nm², for the two new faces together.", "The slab is bare and stoichiometric. A learned potential (PET-OMat) chose its cut and starting positions, from which r²SCAN relaxed it. A reconstruction may have been missed, and no other thickness was tried.", "The values leave out spin–orbit coupling."], "values": {"surface_energy_J_per_m2": 1.41, "work_function_eV": 4.05, "tensile_surface_stress_averaged_over_directions_N_per_m": 1.2, "outer_atoms_move_out_from_slab_middle_A": {"Ag": 0.05, "Au": -0.18}}, "structure": {"cell": {"a": 4.691, "c": 6.621}, "sites": [["Sc", "2g", 0, 0.5, 0.2543], ["Mg", "2g", 0, 0.5, 0.7493], ["Ag", "1a", 0, 0, 0], ["Au", "1b", 0.5, 0.5, 0], ["Au", "1d", 0, 0, 0.5], ["Zn", "1c", 0.5, 0.5, 0.5]], "relaxed_in": "r²SCAN", "starting_structure": "a calculated one from the Open Quantum Materials Database", "slab": {"atoms": 32, "thickness_A": 13.2, "surface_cell": {"a": 6.63, "b": 6.63, "gamma": 90.0}}}, "ground_state": {"method": "r²SCAN", "program": "dft", "energy_above_hull_meV_per_atom": 3, "magnetic_order": "none"}, "notes_on_the_results": {"notes": ["Another cut of this face gives 1.37 J/m², as the mean of its two sides.", "Another cut of this face gives 1.47 J/m², as the mean of its two sides."]}, "run_times": {"this_property": ["The learned potential PET-OMat, first guess at the structure, which DFT may not use (8 atoms): 11 s on 4 vCPUs (AMD EPYC).", "The learned potential PET-OMat, screening and relaxations of candidate slabs, 4 runs (at most 112 atoms): from 34 s (1 face) to 2.9 min (13 faces) on 16 vCPUs (AMD EPYC), summing to 4.8 min.", "r²SCAN relaxation in a fixed cell, 6 runs (cell with vacuum): from 27 s (16 atoms, 64 k-points, 3 steps) to 3.3 min (48 atoms, 20 k-points, 5 steps) on 16 vCPUs (Intel Xeon), summing to 8.1 min.", "r²SCAN single point, 8 runs: from 30 s (16 atoms, 810 k-points) to 3.4 min (48 atoms, 42 k-points, cell with vacuum) on 16 vCPUs (Intel Xeon), summing to 10 min.", "r²SCAN single point, 3 runs (8 atoms): from 41 s (1,440 k-points) to 92 s (1,428 k-points) on 4 vCPUs (Intel Xeon), summing to 3.5 min.", "Together these used 6.4 vCPU-hours.", "These runs were for 6 cuts of its faces together."]}}